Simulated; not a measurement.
{"formula": "C8H10K4O13", "space_group": "C2", "property": "band gap under pressure", "method": {"name": "r²SCAN+rVV10, from cells of slightly less and more volume with the shape and atoms relaxed, at 0 K", "program": "dft", "known_error": "In our tests of r²SCAN on nine mostly stiff crystals without moments, the gap's dE/d ln V was on average 1.0 eV from the measured one and its dE/dP 7 meV per GPa, though a soft crystal's error per GPa can be many times that."}, "notes": ["The remaining notes are on the crystal's structure and ground state.", "The gap in r²SCAN+rVV10 is typically 20 to 30% too narrow, by our tests."], "caution": "Some of these results are doubtful; see the notes after them.", "values": {"gap_slope_with_pressure_meV_per_GPa": -31.1, "gap_slope_with_log_volume_eV": 0.87, "least_direct_gap_slope_with_log_volume_eV": 0.62, "hydrostatic_bulk_modulus_GPa": 28.0}, "structure": {"cell": {"a": 15.364, "b": 4.975, "c": 12.489, "beta": 127.84}, "sites": [["K", "4c", 0.1203, 0, 0.3873], ["K", "4c", 0.16, 0.4742, 0.1581], ["H", "4c", 0.0266, 0.9735, 0.9642], ["H", "4c", 0.0163, 0.4726, 0.599], ["H", "4c", 0.1123, 0.9523, 0.6303], ["H", "4c", 0.1424, 0.2594, 0.8114], ["H", "4c", 0.2048, 0.947, 0.0246], ["C", "4c", 0.0582, 0.5706, 0.8336], ["C", "4c", 0.0948, 0.5778, 0.669], ["C", "4c", 0.1417, 0.4799, 0.8114], ["C", "4c", 0.1687, 0.5019, 0.6299], ["O", "2a", 0, 0.0955, 0], ["O", "4c", 0.0379, 0.4811, 0.2478], ["O", "4c", 0.0762, 0.8583, 0.6625], ["O", "4c", 0.0896, 0.7352, 0.9283], ["O", "4c", 0.1816, 0.2556, 0.6205], ["O", "4c", 0.2108, 0.6902, 0.6089], ["O", "4c", 0.2485, 0.5857, 0.9072]], "relaxed_in": "r²SCAN+rVV10", "starting_structure": "a measured one from the Crystallography Open Database"}, "ground_state": {"method": "r²SCAN+rVV10", "program": "dft", "energy_above_hull_meV_per_atom": 124, "band_gap_eV": 5.0, "magnetic_order": "none"}, "notes_on_the_results": {"notes": ["With 2% less and more volume (steps of 0.02 in ln V), and the shape and atoms relaxed, the pressure changes by +0.58 and −0.54 GPa, which is a bulk modulus of 28.0 GPa. Each 1% of volume changes a by 0.28%, b by 0.25% and c by 0.25%, and the angles too.", "The r²SCAN+rVV10 gap changes by −17 meV when squeezed and by +18 meV when stretched, so dE/d ln V is 0.87 eV and dE/dP is −31.1 meV per GPa.", "The least direct gap changes by −13 meV when squeezed and by +12 meV when stretched, so its dE/d ln V is 0.62 eV and its dE/dP is −22.3 meV per GPa.", "A slope of under 1 eV in the volume is within the method's error, so even its sign is unsure."]}, "run_times": {"this_property": ["r²SCAN+rVV10 relaxation in a fixed cell, 9 runs (35 atoms, 108 k-points): from 28 s (4 steps) to 71 s (9 steps) on 16 vCPUs (AMD EPYC), summing to 7.5 min.", "r²SCAN+rVV10 single point with band energies, 3 runs (35 atoms, 30 k-points, bands at 27 k-points): 12 to 14 s each on 16 vCPUs (AMD EPYC), summing to 40 s.", "Together these used 2.2 vCPU-hours."]}}